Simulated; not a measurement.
{"material": "amorphous Si₄₆Mg₂₂Al₁₇Zr₁₅ oxide", "nominal_atomic_percent": {"Al": 6.31, "Mg": 8.16, "O": 62.89, "Si": 17.07, "Zr": 5.57}, "how_its_cells_were_made": "The learned potential PET-MAD-S 1.6 cooled 6 melts of about 99 atoms (starting temperature 3700 to 4300 K) at 82 to 94 K/ps, with its pressure corrected to DFT's, to 45% of their starting temperature, and then to 300 K in a few ps. VASP, in r²SCAN+rVV10 without spin, then relaxed each glass's atoms and volume at 0 K. Springs kept the hot anions from pairing. So fast a quench leaves more disorder than a real glass has, and the composition may really crystallise or unmix.", "cell": "Number 3 of 6. One cell's values scatter about the glass's.", "atoms_in_the_cell": {"Al": 6, "Mg": 8, "O": 63, "Si": 17, "Zr": 6}, "structure": {"method": "A learned potential's quench, last relaxed in r²SCAN+rVV10 by our DFT code.", "cubic_cell_side_angstrom": 10.73, "positions_angstrom": {"Al": [[10.2, 0.56, 6.48], [6.94, 6.54, 2.97], [1.58, 9.38, 6.92], [5.2, 0.1, 9.75], [0.28, 4.06, 6.09], [5.59, 2.49, 1.17]], "Mg": [[3.59, 4.23, 6.57], [7.66, 0.43, 3.04], [5.75, 8.05, 8.45], [10.38, 9.82, 4.14], [0.37, 8.11, 1.63], [6.11, 6.07, 5.89], [3.43, 8.64, 10.68], [4.93, 10.44, 6.27]], "O": [[6.79, 7.49, 1.53], [4.44, 3.46, 4.59], [9.31, 0.85, 1.87], [4.22, 0.41, 4.47], [8.84, 0.29, 7.55], [7.59, 3.65, 9.0], [4.89, 8.43, 6.7], [3.53, 10.51, 9.43], [1.19, 0.97, 1.0], [7.72, 4.94, 5.5], [8.55, 1.43, 10.22], [1.5, 7.07, 2.83], [3.46, 8.01, 4.5], [5.74, 4.1, 7.04], [0.87, 9.67, 2.65], [7.75, 2.23, 4.07], [5.41, 1.62, 10.44], [1.5, 3.69, 1.88], [1.63, 1.23, 3.58], [3.3, 5.51, 0.27], [4.16, 6.03, 6.08], [0.95, 1.44, 6.81], [8.96, 5.95, 9.63], [4.42, 3.53, 1.91], [1.39, 8.49, 10.69], [5.32, 4.85, 9.53], [7.15, 3.26, 0.94], [7.59, 10.04, 1.02], [10.42, 6.24, 1.19], [1.88, 3.61, 5.55], [5.78, 1.29, 2.5], [5.72, 9.6, 2.72], [8.49, 9.3, 3.77], [0.14, 9.67, 6.0], [3.71, 7.89, 1.78], [7.18, 9.62, 6.0], [10.47, 7.99, 8.65], [6.13, 1.35, 6.19], [0.35, 4.54, 7.77], [6.13, 10.4, 8.28], [1.63, 2.75, 9.39], [2.26, 7.81, 6.84], [2.9, 4.95, 8.48], [5.43, 9.28, 10.7], [2.88, 10.58, 6.61], [0.85, 5.13, 10.16], [6.9, 6.18, 7.91], [3.39, 10.7, 2.01], [6.53, 7.52, 4.45], [9.89, 9.83, 10.52], [3.51, 2.26, 7.18], [7.81, 8.59, 8.27], [8.62, 6.22, 3.35], [10.37, 5.53, 5.37], [4.18, 7.26, 9.3], [9.72, 0.8, 4.75], [1.06, 10.11, 8.54], [9.62, 2.96, 5.96], [9.55, 3.74, 0.18], [10.08, 3.11, 3.34], [5.94, 5.17, 3.4], [3.38, 5.6, 3.14], [8.68, 7.4, 5.76]], "Si": [[6.44, 4.65, 8.4], [10.01, 5.35, 10.65], [1.44, 4.26, 8.89], [8.87, 0.15, 0.48], [4.52, 4.42, 3.22], [7.71, 8.52, 4.93], [0.37, 9.13, 9.62], [3.94, 5.71, 9.57], [4.7, 0.16, 2.96], [6.32, 9.0, 1.31], [8.9, 5.85, 4.88], [7.56, 10.08, 7.55], [3.11, 7.3, 3.11], [3.65, 7.56, 6.09], [9.31, 2.34, 4.51], [8.07, 2.99, 10.41], [1.8, 0.22, 2.31]], "Zr": [[2.41, 1.14, 8.42], [8.96, 7.0, 7.93], [2.55, 1.67, 5.38], [1.79, 5.5, 1.48], [0.03, 2.47, 1.62], [6.34, 2.96, 5.37]]}}, "density": {"method": "The volume that VASP's r²SCAN+rVV10 gave after the learned potential's quench.", "known_error": "It was 4% from the measured density (root mean square) in 45 oxide glasses and dense films.", "g_per_cm3": 3.21}, "thermal_conductivity": {"method": "Calculated by the harmonic theory of Allen and Feldman, in r²SCAN+rVV10 without spin, by our plane-wave PAW DFT code. That relaxed the cell's atoms again at its volume, to 0.003 eV/Å, and found its force constants by perturbation theory, at 500 eV and Γ. They were interpolated to 4×4×4 wavevectors, with the long-ranged forces of the Born charges. A mode's diffusivity sums its couplings to the others by the heat flux, and we gave that sum's delta function a Gaussian's standard deviation of 1.4 meV, which is four spacings of the lower half of the modes. The modes have Bose–Einstein statistics, and the structure is frozen at every temperature. Anharmonicity, the long free paths of sound waves, any electrons' heat and a film's interfaces are left out.", "known_error": "It usually reads low, and it failed its check on films. For about 55 bulk oxide glasses at room temperature, it gave a median 0.8 of the measured value, and 0.65 to 1.1 for eight in ten. About a quarter of those were measured as diffusivities, which we multiplied by our own heat capacities. For 19 oxide and nitride films the median was 0.8 too, but that range was 0.5 to 1.6, and it predicted the changes between one laboratory's films no better than assuming none. In–Zn and In–Ga–Zn oxides read 0.45 to 0.75, and no oxide of Hf or Zr could be checked. Other temperatures are nearly unchecked, and the cold values can be much lower still, as Si₃N₄'s was at 100 K.", "at_300_k_w_per_m_k": 0.929, "along_x_y_and_z_at_300_k_w_per_m_k": [0.978, 0.963, 0.844], "by_temperature_w_per_m_k": {"100 K": 0.453, "150 K": 0.638, "200 K": 0.767, "250 K": 0.86, "300 K": 0.929, "400 K": 1.02, "500 K": 1.08, "600 K": 1.11}}, "dielectric_response": {"method": "Perturbation theory in r²SCAN+rVV10 by our DFT code, on a shifted 2×2×2 mesh, with the ions' part from the harmonic modes at Γ. One soft mode can dominate that part in a cell.", "known_error": "These weren't themselves checked against measurements. In 356 oxide cells both constants were a median 2% above those of a method in VASP, whose static constant erred by about 25% against measured oxides. That one was 1.6 to 1.8 times too high for five of nine films with much La or Zr, and only 0.4 to 0.6 of the four highest measured constants, those of Nb₂O₅, SrTa₂O₆, LaLuO₃ and a bismuth borate.", "electronic_dielectric_constant": 2.85, "static_dielectric_constant": 9.49, "mean_born_charges_e": {"Al": 2.68, "Mg": 2.13, "O": -1.83, "Si": 3.27, "Zr": 4.46}}, "run_times": ["r²SCAN+rVV10 relaxation, perturbation theory with a field and Allen–Feldman sums in our DFT code (100 atoms): 454 s on 16 vCPUs (AMD EPYC)."]}